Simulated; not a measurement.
{"material": "amorphous SiO₂/largely crystalline HfO₂ with an oxide layer of 75% Sr and 25% Nb", "family": "dipole layers between amorphous silica and largely crystalline hafnia", "design": {"dopant": "Nb", "codopant": "Sr", "share": 75}, "added_cations_1e14_per_cm2": {"Nb": 1.81, "Sr": 5.44}, "method": "Learned potentials made this structure. NEP89 quenched the two films, and PET-MAD relaxed them, and then, with every mass set to 25 u, melted the middle of the stack at 5000 K, held it at 3200 K for 4.5 ps, cooled it to 1400 K in 9 ps and then to 100 K, and relaxed it. r²SCAN at 500 eV (PAW, Γ point, dipole correction) then relaxed it for up to 12 steps, towards 0.12 eV/Å. Atoms tagged 0 stayed where the potentials put them, and those tagged 2 moved as one body. The undoped stacks' and crystalline oxides' values were calculated beforehand in the DFT code, with the same PAW files. A threshold shift is the vacuum step of a blank, which is the same stack with a layer of HfO₂, less this stack's.", "check_against_measurements": "This method missed its check: for six elements, differences between mean shifts were 0.32 V off, where 0.25 was allowed and predicting no change gives 0.44. That supports a large change's direction, and not its size. The other quantities are unchecked. No measured shift was compared for Nb. Measured with Sr alone, in other stacks: the most negative of five caps of unknown dose (Kirsch et al., Applied Physics Letters, 2008), whose shifts were 0.25 to 0.6 V in size (Sivasubramani et al., VLSI Symposium 2007).", "limits": "There is no silicon channel, gate metal or fixed charge, and the layer was put at the interface by hand. The potentials have no explicit long-range electrostatics. PET-MAD's energies favour large dipoles more than r²SCAN's do, so it probably exaggerates differences between layers. The slab's free faces can set its gap. The melt's height is fixed by an assumed volume for each oxide, which the added thickness mostly repeats.", "note": "This is one small glass. Its step scatters from glass to glass by 0.6 to 1.2 V, depending on the layer, so only the mean of many is a prediction. A state's shares are as the DFT code divides it among the atoms, and another division would give other shares.", "zero_of_the_shifts": "The blank only adds HfO₂ to HfO₂, which should shift nothing, yet its vacuum step lies 0.26 ± 0.05 V from that of the stack with no layer, for an unknown cause. So the zero of these shifts is unsure by about that much, and those from the blank were mostly more negative than the measured ones.", "threshold_shift_of_all_cells_V": {"mean": -0.974, "standard_error": 0.083, "cells": 128, "mean_from_the_stack_with_no_layer": -0.709}, "r2SCAN": {"vacuum_step_hafnia_less_silica_eV": 0.735, "slab_gap_eV": 3.242, "highest_filled_state_shares": {"O": 0.95, "Si": 0.0, "Hf": 0.05, "Sr": 0.0, "Nb": 0.0}, "lowest_empty_state_shares": {"O": 0.67, "Si": 0.18, "Hf": 0.01, "Sr": 0.11, "Nb": 0.03}, "threshold_shift_V": -2.43, "largest_force_left_eV_per_angstrom": 0.117, "dopants": {"Nb": {"effective_coordination_number": 4.58, "oxygen_bond_angstrom": 1.919, "share_of_its_oxygens_on_Si": 0.1, "share_of_its_oxygens_on_Hf": 0.8}, "Sr": {"effective_coordination_number": 5.72, "oxygen_bond_angstrom": 2.57, "share_of_its_oxygens_on_Si": 0.63, "share_of_its_oxygens_on_Hf": 0.41}}, "Si_O_Si_bridges": 43, "oxygens_on_one_Si": 10, "O_O_bonds": 0}, "structure_from_the_learned_potentials": {"cell_angstrom": [10.5, 10.5, 29.0], "elements": "O O O O O Si Si O O O O O O O Si O O Si O O O Si Si Si Si O O Si O O O Si O Si O O O O O O O Si O O O Si O Si O O Si Si O O Si O Si O O Si Si O O O Si O Si O O Si O Si O O O O Hf Hf O Hf Hf O O O O O O O O Hf O O Hf Hf O Hf O Hf Hf O O O Hf O Hf Hf O Hf O Hf O O O O Hf O Hf Hf O Hf O Hf O Hf O O O O O O O O O O O O O O O Hf Hf Hf O O O O Sr Sr Sr Nb Nb O O Sr O O O O Sr Sr O O O", "tags": "0001000011000001111000010111010011111001001001101011111011010011100111102112122122111112222121222111112112221121221212221112111222121122212121121111111111111111111", "positions_angstrom": [[8.595, 2.858, 5.067], [7.49, 2.323, 7.377], [4.572, 2.184, 7.661], [3.69, 4.5, 9.281], [8.938, 7.068, 8.318], [7.246, 3.088, 5.968], [4.482, 1.883, 6.072], [7.182, 4.684, 6.25], [5.613, 10.316, 10.788], [3.075, 10.409, 10.287], [0.291, 10.341, 7.731], [3.583, 8.041, 5.615], [9.866, 8.601, 6.025], [5.073, 6.066, 6.179], [10.054, 2.414, 5.669], [9.53, 3.316, 13.591], [10.305, 6.954, 11.294], [4.632, 3.166, 9.035], [1.867, 5.844, 12.444], [5.875, 2.416, 5.388], [7.478, 7.368, 6.217], [3.532, 6.531, 6.219], [8.811, 2.454, 8.299], [4.826, 7.894, 13.798], [6.568, 6.095, 6.754], [8.705, 3.689, 9.316], [1.744, 8.255, 9.891], [0.245, 2.847, 12.599], [2.935, 6.519, 7.74], [0.126, 4.082, 11.464], [10.207, 0.818, 5.331], [3.209, 9.513, 6.202], [1.689, 2.76, 13.243], [10.139, 10.418, 12.816], [0.717, 9.276, 12.188], [5.587, 8.121, 12.24], [8.992, 1.133, 9.217], [2.65, 5.409, 5.405], [6.499, 6.269, 8.375], [6.132, 3.713, 9.425], [4.184, 0.282, 5.827], [2.167, 3.931, 5.946], [1.258, 5.607, 9.741], [8.343, 9.506, 7.844], [10.048, 2.59, 7.279], [7.652, 6.824, 9.335], [4.283, 2.185, 10.262], [9.527, 10.202, 8.741], [7.74, 5.7, 10.523], [0.786, 3.398, 5.243], [0.799, 5.555, 11.317], [0.441, 8.426, 10.836], [9.84, 9.261, 10.001], [4.396, 8.191, 9.81], [7.929, 3.53, 13.325], [2.064, 4.099, 7.581], [3.063, 9.055, 9.391], [3.774, 9.053, 14.114], [1.741, 9.798, 5.607], [7.464, 4.073, 10.273], [8.673, 8.107, 7.049], [3.147, 9.31, 7.805], [7.47, 3.386, 11.726], [4.196, 6.451, 13.921], [5.637, 8.678, 10.706], [3.262, 2.797, 5.542], [2.335, 5.307, 8.651], [7.084, 8.129, 10.155], [4.205, 1.101, 12.586], [4.228, 0.782, 11.038], [8.7, 9.705, 12.858], [0.245, 10.005, 6.141], [3.98, 2.779, 23.866], [2.925, 9.994, 19.134], [7.417, 6.969, 16.934], [1.538, 2.778, 23.927], [8.852, 0.947, 19.755], [2.687, 4.527, 23.501], [9.188, 8.027, 21.913], [1.147, 9.366, 18.58], [0.099, 6.277, 22.403], [9.228, 9.782, 23.863], [5.115, 6.568, 20.133], [2.299, 7.563, 18.811], [2.224, 4.482, 18.036], [4.57, 1.907, 17.922], [10.365, 0.87, 18.243], [9.228, 2.782, 23.865], [6.786, 2.779, 23.92], [2.686, 1.027, 23.5], [6.467, 1.03, 22.102], [7.532, 4.57, 18.337], [7.933, 4.529, 23.494], [0.93, 6.137, 18.148], [1.538, 9.776, 23.926], [0.101, 2.779, 22.397], [9.19, 1.036, 21.909], [0.961, 2.761, 18.521], [3.948, 1.129, 19.83], [5.328, 8.131, 17.955], [10.157, 4.414, 18.193], [7.205, 2.256, 14.054], [2.687, 8.026, 23.503], [2.036, 2.143, 16.877], [10.12, 0.266, 16.186], [5.349, 6.28, 22.393], [6.463, 4.53, 22.103], [7.934, 8.028, 23.495], [4.971, 4.602, 18.008], [6.694, 8.764, 16.488], [3.94, 1.03, 21.915], [10.205, 7.913, 18.27], [6.787, 6.28, 23.918], [3.98, 9.782, 23.872], [9.004, 8.031, 19.872], [3.938, 8.033, 21.916], [4.11, 8.257, 19.673], [7.936, 1.03, 23.492], [1.215, 1.028, 22.111], [0.102, 9.777, 22.396], [10.377, 6.155, 20.2], [8.951, 4.536, 19.854], [2.358, 2.237, 19.73], [5.349, 2.779, 22.394], [7.843, 2.731, 20.043], [9.156, 2.044, 16.017], [10.285, 2.78, 20.23], [1.213, 4.53, 22.115], [1.54, 6.277, 23.933], [3.983, 6.28, 23.869], [10.468, 9.728, 20.268], [6.788, 9.78, 23.921], [7.779, 6.45, 19.833], [1.235, 9.656, 16.614], [9.184, 4.535, 21.91], [3.936, 4.533, 21.913], [9.228, 6.278, 23.874], [7.428, 1.3, 18.024], [1.215, 8.024, 22.114], [6.33, 2.96, 18.649], [5.349, 9.78, 22.397], [6.236, 6.198, 18.48], [6.043, 0.198, 15.712], [6.465, 8.03, 22.104], [5.122, 9.873, 20.306], [3.822, 3.494, 15.345], [2.792, 0.911, 14.622], [6.423, 0.138, 13.248], [1.856, 7.411, 14.472], [7.283, 1.627, 16.086], [3.594, 3.398, 17.119], [0.643, 6.252, 16.248], [7.961, 9.669, 19.56], [3.64, 4.223, 13.049], [6.26, 8.144, 14.616], [7.645, 5.023, 13.837], [6.502, 3.191, 16.452], [0.301, 0.167, 14.288], [7.97, 7.206, 12.789], [8.787, 4.936, 16.141], [5.236, 2.637, 20.294], [10.254, 1.359, 12.025], [8.452, 9.763, 16.234]]}, "structure_after_r2SCAN": {"cell_angstrom": [10.5, 10.5, 29.0], "elements": "O O O O O Si Si O O O O O O O Si O O Si O O O Si Si Si Si O O Si O O O Si O Si O O O O O O O Si O O O Si O Si O O Si Si O O Si O Si O O Si Si O O O Si O Si O O Si O Si O O O O Hf Hf O Hf Hf O O O O O O O O Hf O O Hf Hf O Hf O Hf Hf O O O Hf O Hf Hf O Hf O Hf O O O O Hf O Hf Hf O Hf O Hf O Hf O O O O O O O O O O O O O O O Hf Hf Hf O O O O Sr Sr Sr Nb Nb O O Sr O O O O Sr Sr O O O", "tags": "0001000011000001111000010111010011111001001001101011111011010011100111102112122122111112222121222111112112221121221212221112111222121122212121121111111111111111111", "positions_angstrom": [[8.595, 2.858, 5.067], [7.49, 2.323, 7.377], [4.572, 2.184, 7.661], [3.698, 4.508, 9.267], [8.938, 7.068, 8.318], [7.246, 3.088, 5.968], [4.482, 1.883, 6.072], [7.182, 4.684, 6.25], [5.639, 10.331, 10.74], [3.093, 10.4, 10.301], [0.291, 10.341, 7.731], [3.583, 8.041, 5.615], [9.866, 8.601, 6.025], [5.073, 6.066, 6.179], [10.054, 2.414, 5.669], [9.639, 3.376, 13.545], [10.3, 6.96, 11.254], [4.636, 3.17, 9.041], [1.881, 5.96, 12.435], [5.875, 2.416, 5.388], [7.478, 7.368, 6.217], [3.532, 6.531, 6.219], [8.811, 2.454, 8.299], [4.942, 7.992, 13.802], [6.568, 6.095, 6.754], [8.708, 3.712, 9.283], [1.748, 8.256, 9.852], [0.365, 2.875, 12.594], [2.935, 6.519, 7.74], [0.25, 4.08, 11.429], [10.207, 0.818, 5.331], [3.209, 9.513, 6.202], [1.794, 2.831, 13.271], [10.264, 10.438, 12.817], [0.788, 9.266, 12.151], [5.652, 8.145, 12.218], [8.99, 1.134, 9.214], [2.65, 5.409, 5.405], [6.499, 6.269, 8.375], [6.134, 3.713, 9.448], [4.184, 0.282, 5.827], [2.167, 3.931, 5.946], [1.271, 5.64, 9.73], [8.343, 9.506, 7.844], [10.048, 2.59, 7.279], [7.654, 6.829, 9.335], [4.259, 2.175, 10.229], [9.527, 10.202, 8.741], [7.746, 5.708, 10.516], [0.786, 3.398, 5.243], [0.833, 5.591, 11.315], [0.458, 8.424, 10.814], [9.849, 9.268, 9.997], [4.412, 8.19, 9.81], [8.033, 3.561, 13.297], [2.064, 4.099, 7.581], [3.08, 9.054, 9.398], [3.956, 9.207, 14.098], [1.741, 9.798, 5.607], [7.483, 4.084, 10.268], [8.673, 8.107, 7.049], [3.147, 9.31, 7.805], [7.537, 3.389, 11.708], [4.24, 6.588, 13.964], [5.664, 8.697, 10.69], [3.262, 2.797, 5.542], [2.335, 5.307, 8.651], [7.101, 8.15, 10.117], [4.286, 1.13, 12.565], [4.257, 0.786, 11.031], [8.808, 9.764, 12.86], [0.245, 10.005, 6.141], [4.353, 2.908, 23.812], [3.244, 10.107, 19.157], [7.671, 7.023, 16.807], [1.912, 2.908, 23.873], [9.216, 1.063, 19.733], [3.061, 4.657, 23.447], [9.561, 8.157, 21.858], [1.504, 9.479, 18.523], [0.472, 6.406, 22.348], [9.602, 9.912, 23.809], [5.454, 6.676, 20.082], [2.629, 7.684, 18.721], [2.538, 4.62, 17.924], [4.924, 1.995, 17.863], [10.688, 0.992, 18.176], [9.601, 2.911, 23.811], [7.16, 2.909, 23.866], [3.06, 1.157, 23.446], [6.841, 1.159, 22.048], [7.854, 4.686, 18.315], [8.307, 4.658, 23.44], [1.226, 6.264, 18.087], [1.911, 9.905, 23.871], [0.474, 2.909, 22.342], [9.564, 1.165, 21.855], [1.295, 2.886, 18.459], [4.303, 1.242, 19.788], [5.638, 8.233, 17.926], [10.471, 4.522, 18.126], [7.359, 2.272, 14.018], [3.06, 8.156, 23.448], [2.353, 2.249, 16.826], [10.364, 0.282, 16.186], [5.722, 6.409, 22.338], [6.837, 4.659, 22.049], [8.308, 8.158, 23.44], [5.308, 4.693, 17.942], [6.924, 8.818, 16.441], [4.313, 1.159, 21.861], [10.532, 8.062, 18.204], [7.161, 6.41, 23.864], [4.354, 9.911, 23.818], [9.354, 8.167, 19.83], [4.312, 8.163, 21.861], [4.435, 8.37, 19.659], [8.31, 1.159, 23.438], [1.589, 1.158, 22.057], [0.476, 9.906, 22.342], [10.737, 6.282, 20.115], [9.296, 4.657, 19.809], [2.749, 2.405, 19.613], [5.723, 2.909, 22.339], [8.211, 2.844, 19.983], [9.439, 2.04, 15.884], [10.656, 2.906, 20.176], [1.587, 4.66, 22.061], [1.913, 6.406, 23.879], [4.356, 6.409, 23.815], [10.831, 9.86, 20.206], [7.161, 9.91, 23.866], [8.132, 6.593, 19.748], [1.587, 9.786, 16.544], [9.558, 4.665, 21.856], [4.309, 4.663, 21.858], [9.602, 6.408, 23.82], [7.766, 1.381, 17.981], [1.589, 8.153, 22.06], [6.689, 3.054, 18.599], [5.722, 9.91, 22.343], [6.556, 6.3, 18.437], [6.308, 0.238, 15.679], [6.838, 8.16, 22.049], [5.475, 9.981, 20.243], [4.149, 3.545, 15.318], [2.988, 1.009, 14.695], [6.508, 0.195, 13.225], [1.958, 7.677, 14.493], [7.564, 1.658, 16.055], [3.926, 3.496, 17.095], [0.836, 6.375, 16.185], [8.309, 9.8, 19.549], [3.66, 4.384, 13.134], [6.398, 8.199, 14.569], [7.757, 5.059, 13.792], [6.882, 3.276, 16.403], [0.494, 0.124, 14.259], [8.034, 7.247, 12.826], [9.066, 4.985, 16.088], [5.604, 2.742, 20.235], [10.404, 1.378, 12.027], [8.706, 9.789, 16.238]]}, "run_times": ["melt and quench of 2 cells with the learned potential PET-MAD, 64 runs (163 atoms): 3,030 to 8,620 s each on 4 vCPUs (AMD EPYC, Intel Xeon).", "r²SCAN relaxation, 128 runs (163 atoms): 146 to 1,236 s each on 16 vCPUs (AMD EPYC, Intel Xeon).", "HSE06 single point, 4 runs (163 atoms): 432 to 804 s each on 16 vCPUs (AMD EPYC)."]}